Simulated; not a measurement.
{"formula": "UPdAs2", "space_group": "P4/nmm", "property": "Bader charges", "method": {"name": "r²SCAN, with Bader's analysis of the density", "program": "our DFT code", "known_error": "In our tests on over 100 crystals, our DFT code's and VASP's mean charges of an element differed by 0.01 e in the median, and by about 0.3 e at most, in perchlorates, where our DFT code's match a calculation with all the electrons."}, "notes": ["Sites are numbered by element in the order of the structure's list, and are given only where an element's atoms differ by 0.05 e or more.", "A Bader charge is not an oxidation state: in a salt it's usually smaller, and in an alloy it also counts how the atoms share the space.", "Our own script averages the atoms' charges, and gives any maximum of the density on a bond between two like atoms of a non-metal or metalloid to those atoms.", "Electrons between the atoms, as in an electride, count as an atom's unless the density has a maximum there.", "The values leave out spin–orbit coupling.", "The remaining notes are on the crystal's structure and ground state.", "A partly filled 5f shell has several states in r²SCAN, and a calculation can end in one that is up to 0.1 eV per atom above the lowest, with another gap and another ranking of the magnetic orders. In our tests, r²SCAN's volumes for metals with moments on uranium ran from 4% too small to 7% too large.", "DFT can miss strong correlation in the 5f bands of uranium, so the real states at the Fermi level may be quite different.", "r²SCAN can give a metal moments that are too large, or that the real one lacks, and can choose the wrong order."], "caution": "The crystal's structure or ground state is in some doubt; see the notes after the results.", "values": {"mean_charges_e": {"U": 1.65, "Pd": -0.29, "As": -0.68}, "charges_of_unlike_sites_e": {"As1": -0.6, "As2": -0.77}, "mean_basin_volumes_Å3": {"U": 19.6, "Pd": 16.6, "As": 20.6}}, "structure": {"origin_choice": 2, "cell": {"a": 4.002, "c": 9.667}, "sites": [["U", "2c", 0.25, 0.25, 0.2634], ["Pd", "2a", 0.75, 0.25, 0], ["As", "2b", 0.75, 0.25, 0.5], ["As", "2c", 0.25, 0.25, 0.819]], "relaxed_in": "r²SCAN", "starting_structure": "a calculated one from the Materials Project"}, "ground_state": {"method": "r²SCAN", "program": "our DFT code", "energy_above_hull_meV_per_atom": 0, "magnetic_order": "ferromagnetic", "kind_of_order_is_decided_in_this_method": false}, "notes_on_the_results": {"notes": ["The remaining notes are on the crystal's structure and ground state.", "The ground state's moments on uranium are the spins alone, without the orbital moments that spin–orbit coupling brings. The real moments on uranium, and their order, may be quite different, and in many such metals they vanish.", "The magnetic order is undecided, since an order that lay near or below parallel spins in rougher runs has no final run on this structure.", "A distortion to a lower symmetry strains the crystal by up to 1.1%, which is averaged out in the structure that is given.", "Spin–orbit coupling takes the ground state's density of states at the Fermi level from 0.43 to 0.52 per eV per atom."]}, "run_times": {"this_property": ["Our DFT code, r²SCAN single point with Bader charges (16 atoms, 300 k-points, spin-polarised): 4.5 min on 16 vCPUs (AMD EPYC)."]}}